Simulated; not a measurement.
{"formula": "Y2CoNi", "space_group": "Amm2", "property": "electric field gradients and quadrupole couplings", "method": {"name": "r²SCAN", "program": "our DFT code", "known_error": "In our tests on 74 crystals, none a known magnet or with a U, 83 quadrupole couplings lay typically 10% from the measured ones, but small ones can be far off, and in four salts with nearly degenerate d orbitals Fe's Mössbauer splittings were mostly 1.6 to 3 times too large."}, "notes": ["The gradients are for atoms at rest. Vzz is the tensor's principal value of largest size. A coupling is the size of eQVzz/h, for the isotope's tabulated quadrupole moment Q (Stone, IAEA, INDC(NDS)-0833, 2021). A site's number counts its element's sites in the structure's order.", "The gradient at Ni is less sure than the known error says. In our repeats of gradients over 0.3 × 10²¹ V/m² that passed our other checks, our DFT code's and VASP's sizes differed by over a quarter at 17 of 48 sites of Ni and 12 of 44 of Ir, against 4% of all others.", "The remaining notes are on the crystal's structure and ground state.", "r²SCAN puts the magnetic metals Cr, Fe and Co too low in energy beside many of their compounds, so one that has been made can seem unstable, most of all where that element is among its competing phases.", "r²SCAN can give a metal moments that are too large, or that the real one lacks, and can choose the wrong order."], "caution": "Some of these results are doubtful; see the notes after them.", "values": {"sites": {"Y1": {"Vzz_1e21_V_per_m2": 2.52, "asymmetry": 0.94}, "Y2": {"Vzz_1e21_V_per_m2": -1.34, "asymmetry": 0.51}, "Co": {"Vzz_1e21_V_per_m2": -2.54, "asymmetry": 0.34, "Vzz_axis": "along c", "isotope": "59Co", "quadrupole_coupling_size_MHz": 25.8, "highest_NQR_line_MHz": 5.47}, "Ni": {"Vzz_1e21_V_per_m2": -2.48, "asymmetry": 0.9, "isotope": "61Ni", "quadrupole_coupling_size_MHz": 9.73, "highest_NQR_line_MHz": 5.48}}}, "structure": {"cell": {"a": 3.879, "b": 3.838, "c": 11.124}, "sites": [["Y", "2a", 0, 0, 0], ["Y", "2b", 0.5, 0, 0.2811], ["Co", "2a", 0, 0, 0.6992], ["Ni", "2b", 0.5, 0, 0.573]], "relaxed_in": "r²SCAN", "starting_structure": "a calculated one from the Alexandria database"}, "ground_state": {"method": "r²SCAN", "program": "our DFT code", "energy_above_hull_meV_per_atom": 47, "magnetic_order": "antiferromagnetic"}, "notes_on_the_results": {"notes": ["By Löwdin's projections, Co's d orbitals hold 7.83 electrons, and dxy + dx²−y² − (dxz + dyz)/2 − dz² is −0.01, with z along the axis of Vzz. These counts move charge from anions to cations, so they compare only between sites with like neighbours, and to about 0.03 electron. A positive imbalance makes Vzz more positive, but uneven p orbitals, which aren't counted, often outweigh it.", "At Y1, Y2 and Ni, a coarser mesh of k-points may change the gradient by up to a quarter, or by 0.04 × 10²¹ V/m² where it is small.", "The gradients are those of the magnetic state, whose order, uneven filling of the orbitals or slight distortion can give a site a gradient or an asymmetry that the structure's symmetry forbids. Where it makes a site's atoms differ, the largest is given. Vzz runs from −2.54 to −2.26 at Co, from −2.05 to +2.52 at Y1, from −1.34 to +1.27 at Y2 and from −2.48 to −2.17 at Ni. An NQR line leaves out the hyperfine field of that order, which would split it.", "Where the asymmetry is near 1, Vzz's sign and axis say little."]}, "run_times": {"this_property": ["Our DFT code, r²SCAN single point with electric field gradients, 2 runs (16 atoms, spin-polarised): 3.9 min (308 k-points) and 5.4 min (576 k-points) on 16 vCPUs (AMD EPYC).", "Our DFT code, r²SCAN single point (16 atoms, 720 k-points, spin-polarised): 8.4 min on 16 vCPUs (AMD EPYC).", "Together these used 4.7 vCPU-hours."]}}